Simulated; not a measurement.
{"formula": "CsCaTiBr6", "space_group": "C2", "property": "magnetic ordering temperature, exchange couplings and magnons", "method": {"name": "r²SCAN+U+rVV10 (U = 1.4 eV on Ti) fit to collinear orders' energies, with a classical Monte Carlo", "program": "The DFT code and UppASD 6.0.2", "known_error": "On oxides and fluorides with a U it was mostly too low, and came within a quarter of the measured ordering temperature for 7 of 9 in our first test but only 1 of 11 in a second, where it gave 0.1 to 2 times the measured one, and it was far too high for a ferromagnetic iodide."}, "notes": ["These values belong to the calculated collinear order, which may well not be the real one, and another order would have others.", "The couplings are from the energies of collinear orders, with the relaxed crystal held. 12 runs were made, in cells of up to 36 atoms. The k-meshes have 9 to 18 points.", "The Curie–Weiss temperature is much rougher than an ordering temperature, and can have the wrong sign where couplings compete.", "A coupling's neighbours are the number of such pairs that an atom of its first site has, on average.", "With the same couplings, quantum spins S would have mean-field and Curie–Weiss temperatures (S + 1)/S times as large as these classical ones.", "With a U the couplings and magnons may still be too strong. Classical spins order too low, which can hide that in the temperature.", "The remaining notes are on the crystal's structure and ground state.", "The crystal's structure is within 0.1 Å of space group P312.", "In our tests on five chlorides and bromides, the gap in r²SCAN with a U was up to 1.5 eV too narrow.", "r²SCAN+U+rVV10 can choose the wrong magnetic order, or give one to a crystal that really has none.", "A U can give moments to a compound with one d electron that really has none, as it does the metal SrVO₃, and VO₂, whose ions really pair.", "With a U, an order of the d orbitals can distort a crystal far more than it really does."], "caution": "Some of these results are doubtful; see the notes after them.", "structure": {"cell": {"a": 7.116, "b": 12.206, "c": 7.987, "beta": 90.39}, "sites": [["Cs", "2a", 0, 0, 0], ["Ca", "2b", 0, 0.6682, 0.5], ["Ti", "2b", 0, 0.3324, 0.5], ["Br", "4c", 0.1369, 0.4863, 0.6924], ["Br", "4c", 0.1623, 0.1903, 0.6933], ["Br", "4c", 0.2033, 0.8263, 0.6932]], "relaxed_in": "r²SCAN+U+rVV10 (U = 1.4 eV on Ti)", "starting_structure": "a calculated one from the Alexandria database"}, "values": {"curie_temperature_K": null, "mean_field_temperature_K": null, "curie_weiss_temperature_K": 0.94, "model_keeps_the_order": null, "magnon_bandwidth_meV": null, "mean_spins_with_what_they_induce_μB": {"Ti": 1.0}, "chief_couplings": [{"pair": "Ti–Ti", "distance_Å": 7.06, "neighbours": 4, "J_meV": 0.09}, {"pair": "Ti–Ti", "distance_Å": 7.12, "neighbours": 2, "J_meV": -0.05}]}, "ground_state": {"method": "r²SCAN+U+rVV10", "program": "dft", "energy_above_hull_meV_per_atom": 55, "magnetic_order": "ferromagnetic", "kind_of_order_is_decided_in_this_method": false}, "notes_on_the_results": {"notes": ["They are fitted to E = −Σ J e·e over pairs of unit vectors, so a positive J favours parallel spins. There are 3 couplings, out to 8.0 Å, which take in those of longer bonds. Of the couplings, 1 is too small to tell from none, and taken as none. The fit misses the energies by 0.00 meV per spin, where those energies span 0.35 meV per spin.", "All of one atom's couplings add up to: Ti +0.24 meV.", "Cooled in UppASD, the model ends in a spiral or canted state, under 0.01 meV per spin below this order. That gain is 2.6% of the cooled state's energy. In that state the Ti–Ti pairs at 7.06 Å that are parallel in this order have a mean cosine of +0.84, and the Ti–Ti pairs at 7.12 Å that are parallel in this order have a mean cosine of +0.42. The gain is under twice what the fit misses its own energies by, so it doesn't show which state is really lower.", "In a classical Monte Carlo (UppASD) the cooled state orders at 0.22 K, against 0.96 K in mean field. Since that state isn't the collinear order that was calculated, neither of its temperatures is given as a value. In one direction its order has next to no stiffness, since its layers or chains are hardly coupled or since couplings cancel, and a lone layer or chain of such spins never quite orders. So the Monte Carlo's figure is only an estimate: the temperature at which the order spreads across the finite sample that was simulated, or across one of its layers. Whether and where the real crystal orders would depend on its anisotropy and on quantum fluctuations, which are left out.", "The remaining notes are on the crystal's structure and ground state.", "The crystal's relaxation began in space group P312 with 9 atoms in the primitive cell, and didn't keep that symmetry.", "The magnetic order is undecided, since the lowest states are too close to rank with confidence. The spins lie 7.1 Å or more apart and hardly couple, so they would be paramagnetic at all but the lowest temperatures."]}, "run_times": {"this_property": ["r²SCAN+U+rVV10 single point, 12 runs (spin-polarised): from 12 s (18 atoms, 18 k-points) to 80 s (36 atoms, 9 k-points) on 16 vCPUs (Intel Xeon), summing to 7.9 min.", "UppASD, classical Heisenberg Monte Carlo temperature scan with the model's ground state (1 spin and 3 couplings per cell, supercells of some thousands of spins): 75 s on 16 vCPUs (AMD EPYC).", "Together these used 2.4 vCPU-hours."]}}